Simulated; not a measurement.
{"film": "amorphous In–Ga–Zn oxide (In:Ga:Zn = 5:1:6)", "defect": "one added H", "method": "Plane-wave PAW DFT in VASP 6.6.1, with the potentials In_d, Ga_d_GW, Zn, O and H, at 450 eV, in a periodic amorphous cell of about 72 metal atoms, made self-consistent at the one k-point (¼, ¼, ¼). Each run begins with a rough one in PBEsol, which in a charged cell gives a BRMIX warning, as it starts from neutral atoms. Every run is a single point at a structure that r²SCAN relaxed in our DFT code, in a cell that a learned potential had quenched. A defect's structure is a minimum from a search about one site. It needn't be the lowest there, nor its charge the stable one. The cell has one defect for about 100 O, and a uniform background cancels any charge. Its O are matched to the perfect film's by the least movement, which also names any vacant site, and a distance from the defect is from the nearest of that site and its H. r²SCAN and LAK are meta-GGAs, and HSE06 is a screened hybrid. A shift is a core electron's binding energy, as XPS sees it, less its element's mean in the perfect cell. An initial-state shift has no hole, and is that of the depth of r²SCAN's 1s level, for the metals too. A shift with the hole comes from the cost in total energy of taking an electron from one atom's O 1s, In 3d, Ga 2p or Zn 2p shell and out of the cell, while the valence electrons relax, without spin, and the atoms and the other core electrons are held. That cost less the 1s level's depth is set against its mean over eight O, or two atoms of that metal, drawn at random from the perfect cell, and the difference is added to the initial-state shift. A defect's cell is aligned with the perfect one on the levels of the half of the atoms that lie furthest from the defect. The atoms described are any hydroxyl's O, the nearest metal to any H on metal and, where electrons are trapped, the nearby metal or pair of metals whose spheres gain most s electrons in r²SCAN. Beside an H, those must also match the metals that hold the electrons in our DFT code. If that leaves no O or no metal, the most changed one is added, which is that within 4 Å whose 1s level the defect moves most, up or down. In, Ga and Zn count as bonded to O within 2.65, 2.35 and 2.5 Å, and to H within 2.45, 2.2 and 2.25, and H to O within 1.3.", "film's_making": "The film is modelled by 7 cubic, periodic and stoichiometric cells of 162 atoms, with no surface and no hydrogen of their own. A learned potential cooled each from a melt, at 10 K/ps from 1,900 to 700 K, at no pressure. 1 more of this film's cells was dropped for beginning to crystallise. r²SCAN relaxed the cells to zero pressure, though a cube keeps a shear stress of about 1 GPa, and aged them: it put a vacancy (neutral, and +2) or a proton at each O, or a hydride beside each metal atom, relaxed, undid that and relaxed again, and kept any form that was over 0.04 eV lower with no O–O or metal–metal bond. A wider search can still find lower ones. A sputtered or ALD film isn't made so, and its structure may differ.", "known_errors": "An initial-state shift can have the wrong sign beside a defect: in our first 450 or so defects, r²SCAN's hole added 0.4 to 1.0 eV at a hydroxyl, and took 0.3 to 1.0 eV from a metal with trapped electrons, 0.2 ± 0.1 from a hydride's metal and 0.1 ± 0.2 from an O beside a vacancy. Beside a charged defect that was alone, with no free carriers, the shifts would be roughly 0.2 eV higher for each positive charge and lower for each negative one, which can be 100% of them, and that isn't added. The few drawn atoms leave the zero of the shifts with a hole unsure by about 0.04 eV, or 8% of a shift of 0.5 eV. In five defects' cells, a cutoff of 600 eV or four k-points moved r²SCAN's shifts by at most 0.01 eV, or 2% of their mean size. Between gases, such shifts were within about 5% of those of PySCF with all electrons, though each metal had only two or three gases. No larger cell was tried, and no second code has repeated a film.", "lab_check": "Against hydroxyls' measured O 1s shifts in eight crystalline hydroxides and oxyhydroxides, r²SCAN's were 14% (0.16 eV) off on average, mostly too small, which passes our bar of 25%. LAK's and HSE06's were 12% off. In amorphous InGaZnO₄, ZnGa₂O₄ and ZnAl₂O₄, seven separations of O 1s from a metal's line, less the same in that metal's own oxide, were 92% (0.23 eV) off in r²SCAN, which misses that bar, though the sources themselves scatter by 0.1 to 0.3 eV. The shifts of metal–metal bonds in GaSe and InSe had the right sign and were 33% too small, but are too few for a test. No shift at a vacancy or a hydride was checked.", "series": "XPS shifts: added H atoms in amorphous In–Ga–Zn oxide (In:Ga:Zn = 5:1:6)", "cell": {"name": "cell 2, site 145", "atoms_with_no_defect": "In30 Ga6 Zn36 O90", "side_Å": 12.76, "film's_density_g/cm³": 6.14}, "charge": "−1", "hydrogen_is": "H on metal", "atoms_within_4_Å_of_the_defect_or_described_below,_by_their_numbers_in_this_cell,_xyz_in_Å": "H 162: 0.00 0.00 0.00; In 3: 1.05 0.21 1.56; In 2: -0.83 -1.36 -1.21; In 23: 0.19 1.79 -1.23; O 118: -1.27 0.62 -2.07; O 102: 0.70 2.33 0.71; O 145: 2.31 -1.15 0.34; O 78: -2.54 -1.02 0.11; O 122: -0.98 0.39 2.54; Zn 44: -2.55 0.50 1.31; O 115: -0.38 -2.88 0.28; O 141: 0.90 -1.55 -2.34; O 103: 2.14 1.19 -2.04; O 119: 1.12 -1.67 2.82; In 8: 2.89 -0.98 -1.74; O 157: -2.77 2.24 0.51; In 21: 1.61 -3.09 1.16; Zn 41: -2.19 -2.76 1.03; O 79: 2.98 0.95 2.06", "about_this_form": ["This form came from a search for H on metal, which usually isn't the lowest at this charge: in r²SCAN a hydroxyl beside a metal–metal bond is often lower.", "The film doesn't go back once this defect is undone, so its changes include a lasting rearrangement."], "atoms": [{"line": "O 1s of atom 119", "is": "the most changed O within 4 Å", "neighbours_(and_how_many_O_each_metal_has)": "In at 2.11 Å (5 O), In at 2.24 Å (6 O), In at 2.25 Å (5 O), In at 2.26 Å (5 O)", "from_the_defect_Å": 3.46, "in_the_perfect_film": "In at 2.15 Å (5 O), In at 2.19 Å (5 O), In at 2.22 Å (5 O), In at 2.23 Å (6 O)", "moved_from_there_Å": 0.13, "initial-state_shift_in_r²SCAN_eV": 0.24, "of_which_the_change_from_the_perfect_film_eV": -0.41, "shift_with_the_hole_eV": {"r²SCAN": 0.12, "LAK": 0.14, "HSE06": 0.14}}, {"line": "In 3d of atom 3", "is": "the nearest metal to an H on metal", "neighbours": "O at 2.13, 2.22, 2.25, 2.26 and 2.31 Å; H at 1.89 Å; nearest metal Zn at 3.15 Å", "from_the_defect_Å": 1.89, "in_the_perfect_film": "O at 2.14, 2.14, 2.21, 2.21, 2.23 and 2.30 Å; nearest metal In at 3.08 Å", "moved_from_there_Å": 0.41, "initial-state_shift_in_r²SCAN_eV": 0.33, "of_which_the_change_from_the_perfect_film_eV": 0.38, "shift_with_the_hole_eV": {"r²SCAN": 0.13, "LAK": 0.14, "HSE06": 0.11}}], "other_atoms_within_4_Å": {"columns": "the atom (and its neighbours), its distance from the defect in Å, its initial-state shift in r²SCAN, and the change in that from the perfect film, in eV", "rows": ["In 2 (5 O and 1 H, was 6 O) 2.00 -0.02 0.27", "In 23 (5 O and 1 H, was 5 O) 2.18 0.34 0.44", "O 118 (In2Ga) 2.51 -0.09 0.17", "O 102 (In4) 2.53 0.03 0.02", "O 145 (In3Zn, was In3) 2.60 -0.54 -0.20", "O 78 (In2Zn2) 2.74 -0.21 0.01", "O 122 (In2GaZn) 2.75 0.38 0.01", "Zn 44 (4 O) 2.91 -0.38 0.15", "O 115 (In2Zn2) 2.92 -0.17 -0.18", "O 141 (In2Zn) 2.95 -0.48 -0.01", "O 103 (In2GaZn) 3.19 0.58 -0.06", "In 8 (6 O, was 5 O) 3.51 -0.26 -0.45", "O 157 (InZn2) 3.60 -0.24 0.15", "In 21 (6 O, was 5 O) 3.67 -0.47 -0.58", "Zn 41 (4 O) 3.67 -0.01 -0.04", "O 79 (In2Zn) 3.75 -0.24 -0.11"]}, "initial-state_shifts_in_r²SCAN_of_the_cell's_90_O": {"mean_change_from_the_perfect_film_of_the_11_within_4_Å_eV": -0.06, "greatest_eV": {"here": 0.62, "at_the_same_sites_in_the_perfect_film": 0.75}, "number_over_+0.8_eV": {"here": 0, "at_the_same_sites_in_the_perfect_film": 0}}, "rough_addition_to_the_shifts_beside_the_defect_if_it_were_alone,_with_no_background_or_free_carriers,_as_a_point_charge_in_the_film's_calculated_static_permittivity_eV": -0.19, "mean_seconds_for_one_hole_on_16_vCPUs,_with_the_last_two_starting_from_r²SCAN's_orbitals": {"the start in PBEsol": 245, "r²SCAN": 474, "LAK": 553, "HSE06": 2762}, "run_times": ["r²SCAN ground state, with core levels and field gradients, in VASP, 2 runs (162 to 163 atoms): 599 to 722 s each on 16 vCPUs (AMD EPYC).", "single points with a core hole in r²SCAN, then LAK, then HSE06, in VASP, 2 runs (163 atoms): 4,032 to 4,038 s each on 16 vCPUs (AMD EPYC).", "LAK ground state, with core levels and field gradients, in VASP (163 atoms): 552 s on 16 vCPUs (AMD EPYC).", "HSE06 ground state, with core levels and field gradients, in VASP (163 atoms): 3,938 s on 16 vCPUs (AMD EPYC)."]}